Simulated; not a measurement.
{"title": "Ligand's removal by adsorbed hydrogen, on bare Ta(110): first HNMe₂ dissociates at a bond to H; and in this step the two parts join again and leave", "sort": "ligand's removal by adsorbed hydrogen", "process": "Steps of this sort occur in the reducing step of a metal's deposition. These molecules and this surface are one of many combinations that were calculated for comparison, and need not be a working process.", "equation": "NMe₂* + H* → HNMe₂", "notation": "A star marks what is bound to the surface.", "surface": "bare Ta(110), carrying the product of HNMe₂ → NMe₂* + H*", "molecules": ["HNMe₂, dimethylamine"], "series": [{"series": "on several surfaces: first HNMe₂ dissociates at a bond to H; and in this step the two parts join again and leave", "what_changes": "the surface", "here": "bare Ta(110)"}, {"series": "on bare Ta(110): first HL dissociates at a bond to H; and in this step the two parts join again and leave", "what_changes": "the ligand L", "here": "NMe₂"}], "method": {"slab": "The slab was cut from the bulk crystal, with 4 atomic layers. The lowest 2 are held at the bulk's places. The cell has r²SCAN+rVV10's own lattice constants. For this record DFT relaxed all but the 32 held atoms of the slab's 74 (Ta₆₄C₂H₇N), in a periodic cell of 11.41 by 11.41 Å at 109° (1.23 nm²) that is 25 Å high.", "dft": "Plane-wave PAW DFT in our DFT code, with a cutoff of 510 eV (around which the plane waves fade out), a 3×3 mesh of k-points shifted from Γ by 0.5 and 0.5 of a step, Gaussian smearing of 0.2 eV and a dipole correction. Each gas is one molecule in a box, at the same cutoff. Structures were converged on r²SCAN+rVV10's own forces, to 0.03 eV/Å unless a doubt says otherwise, by our optimiser, in which a learned potential only chooses the next point. Each energy is then a single point with a search for lower electronic states, magnetic ones included. The values in rev-vdW-DF2 and RPBE are such single points on r²SCAN+rVV10's structures, and not those methods' own minima or saddles. RPBE has no dispersion term, so can put a state that dispersion binds, as it does a large adsorbed molecule, far too high.", "search": "Paths were searched with the potential PET-MAD (PET-MAD-S 1.6, learned from r²SCAN without spin), with D3(BJ) added. From 1 choice of reacting atoms it relaxed 195 poses with the bonds half made, tried to climb from 7 of them to saddles, and drove the bonds from 20 other starts, and found 26 paths, repeats included. A second learned potential made 123 further searches for saddles. The path that is given began as the second potential's proposal. 5 of the lowest paths were then tried in DFT. The record gives one that runs downhill from the gas if there is one, and otherwise the lowest, preferring those without side reactions. Each saddle has a negative curvature in DFT, and was followed down on both sides. A lower path, or another reaction altogether, may exist.", "zero_point_terms": "They are harmonic, from the vibrations of 14 atoms at and around the reacting bonds, with all the others held. Each is for r²SCAN+rVV10's own states, and needn't suit a method whose value is between others.", "warnings": "The optimiser's points go through the program's interface for dynamics, which can warn of a trajectory's energy whenever the search jumps to an unrelated structure. A real change of electronic state at a given structure shows against its single point, and is then listed as a doubt."}, "known_errors": ["Too few measurements were found to check this sort of step. Against the barrier to H₂'s desorption from Cu(111), derived from experiments, r²SCAN+rVV10 was 0.10 eV too high (11% of its size). On the same structures the error was 0.01 eV (1%) in rev-vdW-DF2, 0.01 eV (1%) in RPBE.", "In 97 random steps of this kind, searched with one potential, a second search with twice the tries found a path more than 0.1 eV lower, or one with no barrier, in 16, where barriers averaged 0.9 eV. Three slower ones hadn't ended, and neither search can find a mechanism that wasn't among its routes.", "On our structures, mostly of non-metals, VASP's single points repeated 133 of r²SCAN+rVV10's barriers to 0.008 eV on average (1% of their mean size), and 159 reaction energies to 0.012 eV (1%). A finer k-mesh moved such values by under 0.01 eV on average (under 1%), and by 0.17 eV at most.", "Energies are electronic ones, extrapolated to no smearing, with no zero-point, thermal or entropy terms and no spin–orbit coupling. They hold for this slab and coverage, and the slab's size wasn't varied for this case."], "reacting_bonds": {"site_and_mechanism": "from neighbouring sites", "bonds_to_form": ["H71–N66"], "bonds_free_to_break_or_stay": ["H71–Ta50", "H71–Ta54", "H71–Ta55", "N66–Ta50", "N66–Ta62"]}, "outcome": "One saddle was found on the path. The path's largest rise is from the surface before the step to the products apart.", "values": [{"quantity": "barrier", "definition": "The energy of the saddle less that of the surface before the step.", "eV": {"r²SCAN+rVV10": 1.99, "rev-vdW-DF2": 1.76, "RPBE": 1.5}, "agreement": "The slab's 2 methods with dispersion span 0.23 eV, or 12% of r²SCAN+rVV10's value.", "zero_point_term_to_add_eV": {"r²SCAN+rVV10": -0.03}}, {"quantity": "reverse barrier", "definition": "The energy of the saddle less that of the path's end.", "eV": {"r²SCAN+rVV10": 0.72, "rev-vdW-DF2": 0.69, "RPBE": 0.78}, "agreement": "The slab's 2 methods with dispersion span 0.03 eV, or 4% of r²SCAN+rVV10's value.", "zero_point_term_to_add_eV": {"r²SCAN+rVV10": -0.24}}, {"quantity": "largest rise", "definition": "Each method's own largest rise from one state to a later one, between the reactants and the products, among the states that it calculated. In r²SCAN+rVV10 it's from the surface before the step to the products apart.", "eV": {"r²SCAN+rVV10": 2.71, "rev-vdW-DF2": 2.3, "RPBE": 1.5}, "agreement": "The slab's 2 methods with dispersion span 0.41 eV, or 15% of r²SCAN+rVV10's value.", "zero_point_term_to_add_eV": {"r²SCAN+rVV10": 0.14}}, {"quantity": "reaction energy", "definition": "The energy of the products apart less that of the surface before the step. It's negative where the step releases energy. The surface after was relaxed from this path's end, and may not be in its lowest form.", "eV": {"r²SCAN+rVV10": 2.71, "rev-vdW-DF2": 2.3, "RPBE": 1.28}, "agreement": "The slab's 2 methods with dispersion agree on the sign, and span 0.41 eV, or 15% of r²SCAN+rVV10's value. RPBE, without dispersion, has the same sign as r²SCAN+rVV10.", "zero_point_term_to_add_eV": {"r²SCAN+rVV10": 0.14}}, {"quantity": "reaction energy before anything leaves", "definition": "The energy of the path's end less that of the surface before the step.", "eV": {"r²SCAN+rVV10": 1.27, "rev-vdW-DF2": 1.07, "RPBE": 0.72}, "agreement": "The slab's 2 methods with dispersion agree on the sign, and span 0.20 eV, or 16% of r²SCAN+rVV10's value. RPBE, without dispersion, has the same sign as r²SCAN+rVV10.", "zero_point_term_to_add_eV": {"r²SCAN+rVV10": 0.21}}, {"quantity": "desorption energy of what leaves", "definition": "The energy of the products apart less that of the path's end. It includes the surface's relaxation afterwards, and no barrier to it was searched for.", "eV": {"r²SCAN+rVV10": 1.43, "rev-vdW-DF2": 1.23, "RPBE": 0.56}, "agreement": "The slab's 2 methods with dispersion agree on the sign, and span 0.20 eV, or 14% of r²SCAN+rVV10's value. RPBE, without dispersion, has the same sign as r²SCAN+rVV10.", "zero_point_term_to_add_eV": {"r²SCAN+rVV10": -0.07}}], "rate_constants": {"about": "log₁₀ of rates in s⁻¹ over one saddle at one site, by harmonic transition-state theory. Each takes its method's energies, and r²SCAN+rVV10's quantum vibrations of the atoms that the zero-point terms cover, with those under 50 cm⁻¹ raised to that. The spread is that of the methods with dispersion. It isn't the whole error, since tunnelling, other paths, anharmonic motion and the other atoms' entropy are left out. None is given where a barrier is too low for the theory, or from a molecule that the method binds by under 3kT. They haven't been checked against measurements, and aren't rates of growth or etching.", "tables": [{"of": "From the surface before the step over the saddle. The products lie above this saddle, so the whole step can be far slower.", "rates": [{"celsius": 100, "log10_per_second": {"r²SCAN+rVV10": -13.0, "rev-vdW-DF2": -9.9, "RPBE": -6.3}, "spread_in_decades": 3.1}, {"celsius": 200, "log10_per_second": {"r²SCAN+rVV10": -7.3, "rev-vdW-DF2": -4.8, "RPBE": -2.0}, "spread_in_decades": 2.5}, {"celsius": 300, "log10_per_second": {"r²SCAN+rVV10": -3.5, "rev-vdW-DF2": -1.5, "RPBE": 0.8}, "spread_in_decades": 2.0}, {"celsius": 400, "log10_per_second": {"r²SCAN+rVV10": -0.9, "rev-vdW-DF2": 0.8, "RPBE": 2.8}, "spread_in_decades": 1.7}]}, {"of": "Backwards from the path's end over the saddle. The molecule can desorb instead, so this doesn't rank gases by how readily they react.", "rates": [{"celsius": 100, "log10_per_second": {"r²SCAN+rVV10": 6.3, "rev-vdW-DF2": 6.8, "RPBE": 5.5}, "spread_in_decades": 0.5}, {"celsius": 200, "log10_per_second": {"r²SCAN+rVV10": 7.8, "rev-vdW-DF2": 8.2, "RPBE": 7.2}, "spread_in_decades": 0.4}, {"celsius": 300, "log10_per_second": {"r²SCAN+rVV10": 8.8, "rev-vdW-DF2": 9.1, "RPBE": 8.3}, "spread_in_decades": 0.3}, {"celsius": 400, "log10_per_second": {"r²SCAN+rVV10": 9.5, "rev-vdW-DF2": 9.8, "RPBE": 9.0}, "spread_in_decades": 0.3}]}]}, "notes": ["A separate search over sites and conformers found no product of this equation alone that lies more than 0.05 eV below this path's."], "states": {"about": "All of these are r²SCAN+rVV10's, unless a key names another method. An atom's number is its place in the cell, and a bonded neighbour is any atom within about 1.3 times the sum of the covalent radii, which at a saddle can be a mere contact. Energies count from the surface before the step, with any arriving gas far away. An imaginary wavenumber is from DFT's curvature along a direction that the optimiser's model gave, so its size is a lower limit. Where a molecule has no bound empty level, its LUMO is a state of its box. A d band's centre is taken from 10 eV below the Fermi level to 5 eV above. The dipole is the whole cell's, and is positive where its positive end is on top.", "in_order": [{"state": "the surface before the step", "is": "a minimum", "energy_eV": 0.0, "lengths_Å": {"H71–N66": 3.17, "H71–Ta50": 2.04, "H71–Ta54": 2.02, "H71–Ta55": 2.05, "N66–Ta50": 2.22, "N66–Ta62": 2.23}, "bonded_neighbours_Å": {"Ta50": "H71 2.04, N66 2.22, 10 Ta at 2.85 to 3.41", "Ta54": "H71 2.02, 10 Ta at 2.78 to 3.30", "Ta55": "H71 2.05, 10 Ta at 2.78 to 3.31", "Ta62": "N66 2.23, 10 Ta at 2.83 to 3.40", "N66": "C67 1.48, C65 1.48, Ta50 2.22, Ta62 2.23", "H71": "Ta54 2.02, Ta50 2.04, Ta55 2.05"}, "bader_charges_e": {"Ta50": 0.51, "Ta54": 0.06, "Ta55": 0.1, "Ta62": 0.27, "N66": -1.27, "H71": -0.61}, "work_function_eV": 4.3, "d_band_centres_from_the_fermi_level_eV": {"Ta50": 0.44, "Ta54": 0.51, "Ta55": 0.55, "Ta62": 0.57}, "dipole_e_Å": 0.5}, {"state": "the path's start", "is": "a minimum", "energy_eV": 0.0, "lengths_Å": {"H71–N66": 3.18, "H71–Ta50": 2.03, "H71–Ta54": 2.02, "H71–Ta55": 2.05, "N66–Ta50": 2.22, "N66–Ta62": 2.23}}, {"state": "the saddle", "is": "a saddle", "energy_eV": 1.99, "lengths_Å": {"H71–N66": 1.41, "H71–Ta50": 2.0, "H71–Ta54": 2.39, "H71–Ta55": 2.64, "N66–Ta50": 2.12, "N66–Ta62": 3.91}, "angles_deg": {"Ta50–H71–N66": 74, "Ta54–H71–N66": 143, "Ta55–H71–N66": 137, "Ta50–N66–H71": 66, "Ta62–N66–H71": 109}, "imaginary_wavenumber_per_cm": 1350, "bonded_neighbours_Å": {"Ta50": "H71 2.00, N66 2.12, 10 Ta at 2.86 to 3.45", "Ta54": "10 Ta at 2.76 to 3.29", "Ta55": "10 Ta at 2.75 to 3.30", "Ta62": "10 Ta at 2.77 to 3.32", "N66": "C67 1.45, C65 1.46, Ta50 2.12", "H71": "Ta50 2.00"}, "bader_charges_e": {"Ta50": 0.42, "Ta54": -0.02, "Ta55": -0.06, "Ta62": -0.14, "N66": -1.14, "H71": -0.1}, "work_function_eV": 4.21, "dipole_e_Å": 0.56}, {"state": "the path's end", "is": "a minimum", "energy_eV": 1.27, "lengths_Å": {"H71–N66": 1.02, "H71–Ta50": 2.64, "H71–Ta54": 3.26, "H71–Ta55": 3.69, "N66–Ta50": 2.31, "N66–Ta62": 3.95}, "bonded_neighbours_Å": {"Ta50": "N66 2.31, 10 Ta at 2.86 to 3.44", "Ta54": "10 Ta at 2.76 to 3.29", "Ta55": "10 Ta at 2.74 to 3.32", "Ta62": "10 Ta at 2.76 to 3.30", "N66": "H71 1.02, C65 1.48, C67 1.48, Ta50 2.31", "H71": "N66 1.02"}, "bader_charges_e": {"Ta50": 0.24, "Ta54": -0.16, "Ta55": -0.16, "Ta62": -0.14, "N66": -1.13, "H71": 0.37}, "work_function_eV": 4.03, "dipole_e_Å": 0.68}, {"state": "the surface after the step", "is": "a minimum", "bonded_neighbours_Å": {"Ta50": "10 Ta at 2.78 to 3.29", "Ta54": "10 Ta at 2.78 to 3.30", "Ta55": "10 Ta at 2.78 to 3.30", "Ta62": "10 Ta at 2.78 to 3.30"}, "bader_charges_e": {"Ta50": -0.13, "Ta54": -0.13, "Ta55": -0.13, "Ta62": -0.13}, "work_function_eV": 4.98, "dipole_e_Å": 0.04}, {"state": "the leaving gas", "is": "a molecule of C₂H₇N", "lengths_Å": {"H71–N66": 1.01}, "bonded_neighbours_Å": {"N66": "H71 1.01, C67 1.45, C65 1.45", "H71": "N66 1.01"}, "bader_charges_e": {"N66": -1.03, "H71": 0.34}, "homo_lumo_gap_eV": {"r²SCAN+rVV10": 5.15}}]}, "structures": {"about": "Positions in Å of the reacting groups and the atoms that hold them, with the vacuum along +z. The slab is periodic in its plane, so two bonded atoms may be printed a cell apart. The minima and saddles are r²SCAN+rVV10's.", "the path's start": "Ta50 2.89 8.12 13.01; Ta54 5.73 8.04 12.89; Ta55 4.75 10.72 12.92; Ta62 -0.03 8.03 12.99; C65 1.50 6.98 15.61; N66 1.42 8.13 14.68; C67 1.36 9.32 15.55; H68 1.61 6.02 15.08; H69 2.39 7.05 16.25; H70 0.61 6.92 16.24; H71 4.39 9.04 14.03; H72 1.21 10.26 14.99; H73 2.27 9.42 16.15; H74 0.49 9.27 16.23", "the saddle": "Ta50 2.85 8.07 13.19; Ta54 5.71 8.07 12.87; Ta55 4.77 10.73 12.87; Ta62 -0.03 8.06 12.87; C65 3.41 7.29 16.20; N66 3.04 8.36 15.28; C67 2.62 9.56 16.00; H68 3.85 6.45 15.66; H69 4.13 7.65 16.94; H70 2.52 6.92 16.72; H71 4.16 8.77 14.54; H72 2.71 10.44 15.35; H73 3.25 9.73 16.88; H74 1.57 9.48 16.30", "the path's end": "Ta50 2.84 8.06 13.19; Ta54 5.71 8.07 12.86; Ta55 4.76 10.75 12.86; Ta62 -0.01 8.07 12.87; C65 2.79 6.83 16.22; N66 2.94 8.11 15.50; C67 2.15 9.16 16.19; H68 3.47 6.08 15.79; H69 3.02 6.95 17.28; H70 1.77 6.48 16.10; H71 3.92 8.39 15.57; H72 2.37 10.13 15.74; H73 2.40 9.19 17.25; H74 1.09 8.94 16.06"}, "run_times": ["search for the lowest product with the learned potential PET-MAD and D3(BJ), 2 runs (74 atoms): 64 to 227 s each on 16 vCPUs (AMD EPYC, Intel Xeon).", "first guesses at the step's saddles with the learned potential PET-MAD and D3(BJ), 2 runs (74 atoms): 184 to 258 s each on 16 vCPUs (AMD EPYC).", "relaxations with a learned potential, and not DFT, 2 runs (64 to 74 atoms): 2 to 33 s each on one shared H100.", "checks of the proposed structures with the learned potential PET-MAD and D3(BJ), 3 runs (74 atoms): 14 to 109 s each on 8 vCPUs (AMD EPYC, Intel Xeon).", "r²SCAN+rVV10 relaxation in our DFT code, with the learned potential PET-MAD choosing the steps, 9 runs (64 to 74 atoms): 226 to 659 s each on 16 vCPUs (AMD EPYC, Intel Xeon, Intel Xeon Platinum 8375C).", "r²SCAN+rVV10 single point in our DFT code, with a search for lower electronic states, 12 runs (64 to 74 atoms): 1,048 to 2,293 s each on 16 vCPUs (AMD EPYC, AMD EPYC 9755, Intel Xeon, Intel Xeon 6975P-C).", "r²SCAN+rVV10 relaxation of a molecule in our DFT code, with the learned potential PET-MAD choosing the steps, 3 runs (10 atoms): 24 to 381 s each on 8 vCPUs (AMD EPYC, Intel Xeon).", "r²SCAN+rVV10 single point of a molecule in our DFT code, with a search for lower electronic states, 3 runs (10 atoms): 20 to 71 s each on 8 vCPUs (AMD EPYC, Intel Xeon).", "search for the step's paths with the learned potential PET-MAD and D3(BJ) (74 atoms): 1,794 s on 16 vCPUs (AMD EPYC).", "searches for saddles and their ends with a learned potential, and not DFT, 3 runs (74 atoms): 5 to 84 s each on one shared H100.", "turning groups about their bonds, with no energies: 2 s on 4 vCPUs (Intel Xeon).", "r²SCAN+rVV10 search for saddles and their ends in our DFT code, with the learned potential PET-MAD choosing the steps (74 atoms): 6,152 s on 16 vCPUs (Intel Xeon).", "rev-vdW-DF2 single point of a molecule in our DFT code, with a search for lower electronic states (10 atoms): 29 s on 8 vCPUs (Intel Xeon).", "RPBE single point of a molecule in our DFT code, with a search for lower electronic states (10 atoms): 15 s on 8 vCPUs (Intel Xeon).", "a run of our DFT code that needed more memory, 3 runs (64 to 74 atoms): 655 to 1,196 s each on 16 vCPUs (AMD EPYC, Intel Xeon).", "rev-vdW-DF2 single point in our DFT code, with a search for lower electronic states (74 atoms): 486 s on 32 vCPUs (Intel Xeon 6975P-C).", "RPBE single point in our DFT code, with a search for lower electronic states (74 atoms): 702 s on 16 vCPUs (AMD EPYC).", "rev-vdW-DF2 single points on 3 structures in our DFT code, with a search for lower electronic states (74 atoms): 914 s on 32 vCPUs (AMD EPYC).", "RPBE single points on 3 structures in our DFT code, with a search for lower electronic states (74 atoms): 1,177 s on 32 vCPUs (AMD EPYC).", "r²SCAN+rVV10 force constants by finite differences in our DFT code, 4 runs (64 to 74 atoms): 2,535 to 13,112 s each on 16 vCPUs (AMD EPYC, AMD EPYC 9755, Intel Xeon).", "r²SCAN+rVV10 force constants by finite differences in our DFT code (10 atoms): 320 s on 8 vCPUs (Intel Xeon)."]}